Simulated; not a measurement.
{"formula": "SrAl2O4", "space_group": "P2_1", "property": "relaxed structure and ground state", "method": {"name": "r²SCANh", "program": "dft", "in_general": "The crystal is relaxed with density functional theory in a plane-wave PAW code, using r²SCANh, a hybrid of r²SCAN with a tenth of exact exchange, with spin. DFT starts from a learned potential's guess (PET-MAD or PET-OMat) where that lies near the starting structure, and from the starting structure too where the guess goes far. A few collinear magnetic orders are tried wherever a moment survives, and the relaxation keeps the starting symmetry unless such an order lowers it. All this is at 0 K, for perfectly ordered crystals, without zero-point energy, spin–orbit coupling, a Hubbard U or long-range dispersion forces. Here r²SCAN relaxes each crystal first and searches its magnetic orders. r²SCANh then relaxes it again on a coarser k-mesh, and its energy is corrected to the usual mesh by the change that r²SCAN shows between the two. That leaves an error of about 2 meV per atom in an insulator, and up to 20 in a metal. Where both functionals give a crystal no moments and a gap of over 0.15 eV, and r²SCAN shows that the coarser mesh displaces its structure, that is corrected in the same way."}, "structure": {"cell": {"a": 5.153, "b": 8.79, "c": 8.429, "beta": 93.51}, "sites": [["Sr", "2a", 0.1989, 0, 0.0304], ["Sr", "2a", 0.2518, 0.9929, 0.4897], ["Al", "2a", 0.2, 0.323, 0.3199], ["Al", "2a", 0.2222, 0.3247, 0.7082], ["Al", "2a", 0.2713, 0.6546, 0.2], ["Al", "2a", 0.2883, 0.662, 0.8099], ["O", "2a", 0.0621, 0.1986, 0.8284], ["O", "2a", 0.0978, 0.8274, 0.794], ["O", "2a", 0.1019, 0.5093, 0.7323], ["O", "2a", 0.1185, 0.2752, 0.513], ["O", "2a", 0.3439, 0.5026, 0.328], ["O", "2a", 0.3536, 0.6064, 0.0081], ["O", "2a", 0.4084, 0.1771, 0.2685], ["O", "2a", 0.4371, 0.8216, 0.2638]], "relaxed_in": "r²SCANh", "starting_structure": "a measured one from the Crystallography Open Database", "before_relaxation": {"space_group": "P2_1", "cell": {"a": 5.163, "b": 8.816, "c": 8.447, "beta": 93.42}, "sites": [["Sr", "2a", 0.202, 0, 0.0292], ["Sr", "2a", 0.2507, 0.9929, 0.4905], ["Al", "2a", 0.2025, 0.3222, 0.3191], ["Al", "2a", 0.2236, 0.3244, 0.7087], ["Al", "2a", 0.2713, 0.6535, 0.2003], ["Al", "2a", 0.2842, 0.6615, 0.8105], ["O", "2a", 0.064, 0.1959, 0.826], ["O", "2a", 0.094, 0.8239, 0.794], ["O", "2a", 0.102, 0.5089, 0.735], ["O", "2a", 0.124, 0.2739, 0.513], ["O", "2a", 0.345, 0.4999, 0.327], ["O", "2a", 0.349, 0.6049, 0.01], ["O", "2a", 0.411, 0.1769, 0.264], ["O", "2a", 0.436, 0.8189, 0.265]]}}, "values": {"volume_Å3_per_atom": 13.61, "density_g_per_cm3": 3.58, "formation_energy_eV_per_atom": -3.345, "band_gap_eV": 5.79, "least_direct_gap_eV": 5.88, "magnetic_order": "none"}, "measured": ["Measured at an unlisted temperature: a = 5.163 Å, b = 8.816 Å, c = 8.447 Å and β = 93.42° (Zeitschrift für anorganische und allgemeine Chemie, 1981; COD 2002284). The relaxed volume is 0.7% smaller. In the measured cell, the relaxed fractional coordinates put every atom within 0.05 Å of its measured place."], "notes_on_the_results": {"notes": ["Relaxed SrAl₂O₄: space group P2_1, 28 atoms in the primitive cell, 13.61 Å³ per atom, 3.58 g/cm³", "Neighbours: Sr1 has 8 O at 2.51 to 3.23 Å and 4 Al at 3.22 to 3.37 Å [2 more O at 3.56 to 3.62 Å]. Sr2 has 7 O (6 at 2.51 to 2.70 and 1 at 3.09 Å) [2 more O at 3.52 to 3.57 Å]. Al1, Al2, Al3 and Al4 have 4 O at 1.74 to 1.77 Å [AlO₄ tetrahedron, angles 102 to 115°]. O1, O2 and O6 have 2 Al at 1.74 to 1.76 Å (119 to 140° apart) and 2 Sr (1 at 2.51 to 2.53 and 1 at 3.00 to 3.23 Å). O3, O4, O7 and O8 have 2 Al at 1.74 to 1.77 Å (121 to 137° apart) and 2 Sr at 2.54 to 2.75 Å. O5 has 2 Al at 1.74 Å (127° apart) and 1 Sr at 2.51 Å. The shortest Al–Al distance is 3.03 Å and Sr–Sr 3.87 Å.", "Formation energy: −3.345 eV per atom, from fcc Sr (space group Fm-3m, ferromagnetic in the lowest state that our search found in r²SCANh, unlike the real metal; the moments lower it by about 15 meV per atom), fcc Al (space group Fm-3m) and O₂ molecules.", "Magnetism: no moments.", "r²SCAN had relaxed the crystal to 13.69 Å³ per atom.", "Band gap (r²SCANh): 5.79 eV, indirect, from the zone-boundary point k = (0.5, 0, 0) to Γ. The least direct gap is 5.88 eV, at Γ. On this structure r²SCAN's gap is 4.95 eV, and its least direct gap is 5.04 eV. Here k is in the reciprocal axes of the conventional cell."]}, "run_times": {"this_calculation": ["The learned potential PET-MAD, first guess at the structure, which DFT may not use (28 atoms): 14 s on 4 vCPUs (Intel Xeon).", "r²SCAN single point, 3 runs (28 atoms): from 10 s (12 k-points) to 93 s (24 k-points, spin-polarised) on 4 vCPUs, summing to 2.6 min.", "r²SCAN single point (28 atoms, 108 k-points): 16 s on 16 vCPUs (AMD EPYC).", "r²SCAN relaxation (28 atoms, 24 k-points, 4 steps): 38 s on 4 vCPUs (Intel Xeon Platinum 8488C).", "r²SCANh relaxation (28 atoms, 12 k-points, 4 steps): 41 s on 16 vCPUs (Intel Xeon).", "r²SCAN single point with band energies, 2 runs (28 atoms, 24 k-points): 8 s (bands at 20 k-points) and 17 s (bands at 66 k-points) on 16 vCPUs (AMD EPYC).", "r²SCAN single point with band energies (28 atoms, 24 k-points, bands at 10 k-points): 19 s on 4 vCPUs (AMD EPYC).", "r²SCANh single point with band energies (28 atoms, 16 k-points, bands at 1 k-point): 21 s on 16 vCPUs (AMD EPYC).", "Together these used 43 vCPU-minutes."]}}